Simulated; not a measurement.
{"step": "Rh(chd)* → Rh* + chd*", "abbreviations": {"chd": "1,3-cyclohexadiene, C6H8"}, "face": "Rh(211)", "about": "Part of a network of reactions for the thermal atomic layer deposition of Rh on itself. The slab was cut from the crystal at rev-vdW-DF2's lattice (a = 3.811 Å), and is 8.4 Å thick, with its lowest 50% of atoms held. It has (111) terraces three atoms wide, between (100) steps. In rev-vdW-DF2's tests of this slab with Cl, CO and an adatom, a finer k-mesh than the energies' moved an energy of adsorption by up to 0.02 eV (1.3%), a wider cell (where the site was the same) by 0.006 eV (0.4%), and more held layers by 0.03 eV (1.7%), where the percentages are of those energies' mean size. The clean slab has no moment in rev-vdW-DF2, but r²SCAN+rVV10 has a magnetic state that is 2 meV an atom lower, which isn't used.", "method": "Plane-wave PAW DFT in our DFT code. rev-vdW-DF2 made the structures and vibrations, from starts that learned potentials proposed, and r²SCAN+rVV10, optB88-vdW and RPBE are single points on those structures. optB88-vdW is close kin to rev-vdW-DF2, so their agreement shows little, and RPBE has no dispersion, so it binds large fragments too weakly. A star marks what is adsorbed. Each fragment is alone in its cell on a clean face, where a film that grows is crowded and rough. Energies are electronic, with no zero-point energy unless they say so. The slab is Rh72, with its lowest 36 atoms held, in a cell of 1.07 nm² by 25 Å, with a dipole correction. Its k-mesh is 2×2 shifted for structures and 3×3 for energies, which are extrapolated from a Gaussian smearing of 0.2 eV. Each energy had a search for lower electronic states. rev-vdW-DF2's also tested for a magnet, and the other methods have spin only where it found one. Wavenumbers are with the slab held still, so by the reduced mass the stretch of a bond to one of its atoms is too low, by up to about half where that atom is much the lighter. Reactants and products are each at their lowest found, and apart, from runs that aren't among those timed here. Atoms count as bonded within 1.22 times the sum of their covalent radii plus 0.1 Å, and hollows of different stacking aren't told apart.", "search": "The learned potential PET-MAD began 32 scans, and refined the lowest, which it also tried at 24 other places. Another learned potential climbed from 32 copies of the lowest tops. DFT tried 3 of the lowest paths, and a lower one may exist. Moves between sites and conformers are taken to be faster than the step. One calculator jumped between all these structures, which is the likely cause of any warning on its trajectory's energy.", "known_errors": ["Against 15 barriers of small molecules on Ru, Rh, Ir and NiAl, derived from measurements (three are those of functionals that match molecular beams, one of them RPBE), the mean absolute error was 0.41 eV (46% of the mean size) in rev-vdW-DF2, 0.50 (55%) in r²SCAN+rVV10, 0.35 (39%) in optB88-vdW and 0.16 (18%) in RPBE. On average rev-vdW-DF2 put the 7 from the gas 0.56 eV (77%) too low, the 5 splittings on the surface 0.29 eV (31%) too low and the 3 recombinations 0.28 eV (22%) too high. In rev-vdW-DF2, 29 differences between them of over 0.2 eV (0.87 on average) were 58% off, and 86% had the right sign. So rev-vdW-DF2 missed our pass mark (0.2 eV and 25%, with differences under 50% off and 85% right in sign). RPBE met it. Trends between faces are barely tested. No measured case had a halogen, a precursor or a large ligand, or was on Mo or a silicide.", "In all 26 whole reactions that were checked against tabulated enthalpies (of metal halides, carbonyls and RuO₄), all four methods put the way from the gaseous precursor to the film too far uphill, by a mean 1.6 to 1.9 eV a molecule (47% to 57% of the mean size). Their spread doesn't show this error, and how it's shared among the steps is unknown.", "A random 162 steps were searched again on PET-MAD alone, about three times as hard and from another seed. In rev-vdW-DF2 its top was over 0.1 eV lower (about 14% of a typical barrier) in 24, and that much higher in 11. Only 10 of the lower ones were converged saddles that lead to the products, and those were at most 0.5 eV lower.", "As a test of the program alone, VASP made r²SCAN+rVV10 single points on the same structures for 1099 steps of smaller fragments without spin. Its barriers differed from our DFT code's by a mean 0.004 eV (0.6% of their mean size), and by at most 0.03."], "outcome": "The top is a saddle that was converged on DFT's forces, with a negative curvature along its mode. DFT relaxations from its two sides gave the structures before and after it. Those could stop at 0.05 eV/Å, so either may be a shelf and no true minimum.", "top_above_the_reactants_eV": {"rev-vdW-DF2": 0.73, "r²SCAN+rVV10": 0.71, "optB88-vdW": 0.81, "RPBE": 0.91, "range": "0.20 eV, 25% of their mean size (0.10 eV without RPBE)"}, "reaction_energy_eV": {"rev-vdW-DF2": -0.05, "r²SCAN+rVV10": -0.05, "optB88-vdW": -0.06, "RPBE": -0.14, "range": "0.09 eV, of values near zero (0.01 eV without RPBE)", "signs": "agree"}, "rates": {"about": "By transition-state theory, at kT/h over the highest in free energy of the top and the two sides, with no tunnelling, diffusion or count of equivalent paths. Where two fragments meet, a constant is per site, and is to be multiplied by both coverages. The adsorbate's atoms vibrate harmonically on a rigid slab, with imaginary modes and those under 50 cm⁻¹ raised to that, which understates the entropy of what is loosely bound.", "°C": [200, 300, 400], "forward": {"rev-vdW-DF2_zero_point_change_to_the_top_eV": -0.03, "rev-vdW-DF2_prefactor_over_the_top_at_300_°C_per_s": "2.6e+12", "log10_rate_constant_per_s": {"rev-vdW-DF2": [4.9, 6.2, 7.1], "r²SCAN+rVV10": [5.2, 6.4, 7.3], "optB88-vdW": [4.1, 5.5, 6.6], "RPBE": [3.0, 4.6, 5.8], "range": [2.2, 1.8, 1.5], "range_without_RPBE": [1.1, 0.9, 0.7]}}, "backward": {"rev-vdW-DF2_zero_point_change_to_the_top_eV": -0.08, "rev-vdW-DF2_prefactor_over_the_top_at_300_°C_per_s": "1.4e+12", "log10_rate_constant_per_s": {"rev-vdW-DF2": [4.6, 5.9, 6.9], "r²SCAN+rVV10": [4.9, 6.2, 7.1], "optB88-vdW": [3.7, 5.2, 6.2], "RPBE": [1.7, 3.5, 4.8], "range": [3.2, 2.7, 2.3], "range_without_RPBE": [1.2, 1.0, 0.9]}}}, "in_rev-vdW-DF2": {"apart": {"Rh(chd)*": "Rh to 5 Rh; C to 1 Rh (×2)", "Rh*": "Rh to 5 Rh", "chd*": "C to 1 Rh (×4)"}, "along_the_path": {"before": {"eV_against_the_top_on_the_structures_mesh": -0.21, "parting_Rh1–C14_Å": 2.17, "bonded": "Rh to 5 Rh; C to 1 Rh (×4); H to 1 Rh"}, "top": {"eV_against_the_top_on_the_structures_mesh": 0.0, "parting_Rh1–C14_Å": 2.5, "bonded": "Rh to 5 Rh; C to 1 Rh (×4); H to 1 Rh"}, "after": {"eV_against_the_top_on_the_structures_mesh": -0.21, "parting_Rh1–C14_Å": 3.1, "bonded": "Rh to 5 Rh; C to 1 Rh (×4); H to 1 Rh"}}, "at_the_top": {"bonds_to_the_slab_Å": {"Rh1–Rh(s)": [2.55, 2.56, 2.61, 2.62, 2.65], "C2–Rh(s)": [2.11], "C4–Rh(s)": [2.45], "C6–Rh(s)": [2.14], "H12–Rh(s)": [1.85], "C14–Rh(s)": [2.39]}, "own_bonds_Å": {"C2–C4": 1.44, "C4–C6": 1.45, "C6–C8": 1.52, "C8–C11": 1.53, "C11–H12": 1.16, "Rh1–C14": 2.5, "C2–C14": 1.45, "C11–C14": 1.52}, "bader_charge_e": -0.13, "bader_charges_e": {"Rh1": 0.02, "C2": -0.09, "C4": -0.11, "C6": -0.07, "C8": 0.06, "C11": 0.0, "C14": -0.13}, "work_function_eV": {"clean": 5.15, "with_it": 4.13}, "d_band_centre_of_the_bonded_atoms_when_clean_eV": -1.78, "largest_move_of_a_slab_atom_Å": 0.15, "wavenumbers_cm-1": "74i 72 102 122 127 170 201 233 276 353 427 502 513 561 705 753 767 810 840 862 886 911 980 981 1050 1064 1083 1114 1186 1221 1273 1305 1330 1363 1372 1416 1524 2243 2869 2915 2915 2931 2965 2977 3035", "structure_Å": "Rh1 0.00 0.00 0.74; C2 -0.43 -3.14 2.11; H3 0.53 -3.47 2.52; C4 -1.34 -4.13 1.58; H5 -1.01 -5.18 1.58; C6 -2.76 -3.84 1.48; H7 -3.40 -4.73 1.48; C8 -3.23 -2.77 2.45; H9 -4.28 -2.48 2.24; H10 -3.23 -3.22 3.46; C11 -2.34 -1.52 2.49; H12 -2.82 -0.69 1.84; H13 -2.46 -1.00 3.46; C14 -0.86 -1.78 2.27; H15 -0.18 -1.15 2.88; Rh(s) -0.97 0.93 -1.42; Rh(s) 1.13 -0.82 -1.40; Rh(s) 1.45 1.73 -0.65; Rh(s) -0.21 -2.53 0.10; Rh(s) -2.41 -0.72 0.04; Rh(s) -2.75 -3.38 -0.60"}}, "run_times": ["a search for a fragment's poses with the learned potential PET-MAD (87 atoms): 686 s on 16 vCPUs (Intel Xeon).", "a search for a step's saddles with the learned potential PET-MAD (87 atoms): 1,887 s on 16 vCPUs (AMD EPYC).", "rev-vdW-DF2 search for a saddle and its ends in our DFT code, with the learned potential PET-MAD choosing the steps, 2 runs (87 atoms): 499 to 2,116 s each on 16 vCPUs (AMD EPYC, Intel Xeon).", "rev-vdW-DF2 relaxation of a slab in our DFT code (72 atoms): 34 s on 16 vCPUs (AMD EPYC).", "rev-vdW-DF2 single point on a slab in our DFT code, with a search for lower electronic states, 3 runs (72 to 87 atoms): 25 to 426 s each on 16 vCPUs (AMD EPYC).", "r²SCAN+rVV10 single point on a slab in our DFT code, with a search for lower electronic states, 2 runs (72 to 87 atoms): 122 to 161 s each on 16 vCPUs (AMD EPYC).", "optB88-vdW single point on a slab in our DFT code, with a search for lower electronic states, 2 runs (72 to 87 atoms): 38 to 229 s each on 16 vCPUs (AMD EPYC, Intel Xeon).", "RPBE single point on a slab in our DFT code, with a search for lower electronic states, 2 runs (72 to 87 atoms): 29 to 40 s each on 16 vCPUs (AMD EPYC).", "searches for saddles and their ends with a learned potential, and not DFT (87 atoms): 30 s on one shared H100.", "rev-vdW-DF2 force constants of an adsorbate by finite differences in our DFT code, 3 runs (87 atoms): 555 to 800 s each on 16 vCPUs (AMD EPYC, Intel Xeon)."]}